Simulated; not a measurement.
{"formula": "SrCuSeF", "space_group": "P4/nmm", "property": "self-trapping of a carrier as a small polaron", "of": {"carrier": "hole"}, "method": {"name": "r²SCAN supercell at one k-point, searched from several distortions in PBEsol, with the carrier's self-interaction avoided by taking its energy from an orbital of the distorted, neutral cell and its forces from a run with a twentieth of it", "program": "VASP 6.6.1, with our DFT code for the permittivities", "known_error": "In 34 cases in oxides and halides, of which only three were free holes, it agreed with measurement on whether a carrier traps itself."}, "notes": ["A starting distortion around a single atom was calculated for Cu, Se and F, and for no other element.", "The remaining notes are on the crystal's structure and ground state.", "r²SCAN puts Cu's and Ag's filled d levels too high, so such a compound's gap is typically 0.6 to 1.1 eV too narrow, and can close."], "structure": {"origin_choice": 2, "cell": {"a": 4.05, "c": 8.846}, "sites": [["Sr", "2c", 0.25, 0.25, 0.3392], ["Cu", "2a", 0.75, 0.25, 0], ["Se", "2c", 0.25, 0.25, 0.8318], ["F", "2b", 0.75, 0.25, 0.5]], "relaxed_in": "r²SCAN", "starting_structure": "a calculated one from the Materials Project"}, "values": {"trapping_energy_eV": 0.0}, "ground_state": {"method": "r²SCAN", "program": "our DFT code", "energy_above_hull_meV_per_atom": 0, "magnetic_order": "none"}, "notes_on_the_results": {"notes": ["The supercell has 64 atoms, and its images lie 11.5 Å apart. In that cell, at one mean-value k-point, away from Γ, VASP relaxed six starting distortions with PBEsol, in which none bound the hole, and then the likeliest of them with r²SCAN. In r²SCAN, at that k-point, the undistorted cell's highest filled orbital is 63% on Cu and 35% on Se, counting only what lies within spheres about the atoms.", "No self-trapped hole was found. From the likeliest starting structure it spread too far to count as localised in both functionals, even when the forces that it exerts on the atoms were artificially increased. So the trapping energy is given as 0. A large polaron, wider than the cell, isn't ruled out."]}, "run_times": {"this_property": ["Our DFT code, r²SCAN single point (8 atoms, 64 k-points): 6 s on 4 vCPUs (AMD EPYC).", "Our DFT code, r²SCAN DFPT Γ-point phonons, permittivity and Born charges with their ground state (8 atoms, 100 k-points, further k-points of its own for the field's response): 36 s on 16 vCPUs (AMD EPYC)."]}}